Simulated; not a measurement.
{"material": "amorphous SiO₂/largely crystalline HfO₂ with an oxide layer of 50% Be and 50% Ho, at 10.9×10¹⁴ cations/cm²", "family": "thinner and thicker dipole layers between amorphous silica and largely crystalline hafnia", "design": {"dopant": "Ho", "codopant": "Be", "share": 50, "cations": 12}, "added_cations_1e14_per_cm2": {"Be": 5.44, "Ho": 5.44}, "method": "Learned potentials made this structure. NEP89 quenched the two films, and PET-MAD relaxed them, and then, with every mass set to 25 u, melted the middle of the stack at 5000 K, held it at 3200 K for 4.5 ps, cooled it to 1400 K in 9 ps and then to 100 K, and relaxed it. r²SCAN in our DFT code at 500 eV (PAW, Γ point, dipole correction) then relaxed it for up to 12 steps, towards 0.12 eV/Å. Atoms tagged 0 stayed where the potentials put them, and those tagged 2 moved as one body. The undoped stacks' and crystalline oxides' values were calculated beforehand in our DFT code, with the same PAW files. A threshold shift is the vacuum step of a blank, which is the same stack with a layer of HfO₂, less this stack's. The learned potential is poor for open 4f shells, so it melted Y in place of Ho, and only the DFT relaxation tells the two apart. There Ho is trivalent, with its 4f electrons held in the core, so their levels are left out of the gap. The blank's layer has as many cations as this one. What HSE06 adds to the blank is taken from a blank with eight. No cell was tested for whether bonds still join the silica to the hafnia.", "check_against_measurements": "At this dose the method failed its check. With La, Al and Y, mean shifts from the blank were 0.37 V off, where predicting no shift gives 0.29, though the three came out in the measured order. From the stack with no layer, which wasn't the check's zero, they were 0.20 V off. The measured values were interpolated or scaled from other doses, and the other elements and quantities are unchecked at this one. No measured shift was compared for Be. No measured shift was compared for Ho.", "limits": "There is no silicon channel, gate metal or fixed charge, and the layer was put at the interface by hand. The potentials have no explicit long-range electrostatics. PET-MAD's energies favour large dipoles more than r²SCAN's do, so it probably exaggerates differences between layers. The slab's free faces can set its gap. The melt's height is fixed by an assumed volume for each oxide, which the added thickness mostly repeats.", "note": "This is one small glass. Its step scatters from glass to glass by 0.6 to 1.2 V, depending on the layer, so only the mean of many is a prediction. A state's shares are as our DFT code divides it among the atoms, and another division would give other shares.", "caution": "Some of these results are doubtful; see the notes after them.", "zero_of_the_shifts": "The blank only adds HfO₂ to HfO₂, which should shift nothing, yet its vacuum step lies 0.41 ± 0.05 V from that of the stack with no layer, for an unknown cause. So the zero of these shifts is unsure by about that much, and those from the blank were mostly more negative than the measured ones. This layer's mean shift is negative from the blank and positive from the stack with no layer, so the calculation doesn't show which way it moves a threshold.", "threshold_shift_of_all_cells_V": {"mean": -0.375, "standard_error": 0.075, "cells": 128, "mean_from_the_stack_with_no_layer": 0.035}, "r2SCAN": {"vacuum_step_hafnia_less_silica_eV": -1.097, "slab_gap_eV": 4.288, "highest_filled_state_shares": {"O": 0.94, "Si": 0.0, "Hf": 0.02, "Be": 0.02, "Ho": 0.01}, "lowest_empty_state_shares": {"O": 0.39, "Si": 0.0, "Hf": 0.6, "Be": 0.0, "Ho": 0.0}, "threshold_shift_V": -1.032, "largest_force_left_eV_per_angstrom": 0.15, "dopants": {"Be": {"effective_coordination_number": 3.01, "oxygen_bond_angstrom": 1.547, "share_of_its_oxygens_on_Si": 0.62, "share_of_its_oxygens_on_Hf": 0.25}, "Ho": {"effective_coordination_number": 5.59, "oxygen_bond_angstrom": 2.261, "share_of_its_oxygens_on_Si": 0.43, "share_of_its_oxygens_on_Hf": 0.57}}, "Si_O_Si_bridges": 39, "oxygens_on_one_Si": 18, "O_O_bonds": 0}, "structure_from_the_learned_potentials": {"cell_angstrom": [10.5, 10.5, 29.0], "elements": "O Si O O O O O O O O O O O Si Si Si O O Si Si O O O O Si Si O Si Si O Si O Si O O O O Si O Si Si O O O Si O O O O O Si O O O O O O O Si O Si O Si O O Si Si Si Si O O O O Hf O O O Hf O O O Hf O O Hf O O Hf Hf O O Hf O O O O Hf O O O O Hf Hf O Hf O Hf Hf O Hf O O O Hf O O Hf O O Hf O O O Hf Hf O Hf O O O O Hf Hf O O Hf O O O O O Hf O O Be O O Be Ho O O O O O Ho Be O O O O O Be Be O Be Ho O Ho Ho Ho O", "tags": "100110001110111100110010000011100110110001111101011010011110000111001100121121222111221122211111122121222221211212221121221121112212211221112221111111111111111111111111111", "positions_angstrom": [[5.623, 9.796, 15.628], [8.002, 7.991, 5.941], [7.133, 3.147, 7.312], [7.838, 6.598, 9.41], [2.585, 6.385, 10.845], [8.863, 3.274, 5.404], [6.727, 7.056, 5.554], [1.797, 2.548, 8.391], [9.514, 5.269, 12.039], [5.24, 5.166, 15.025], [2.415, 4.157, 18.815], [3.029, 1.208, 6.477], [8.898, 0.594, 10.864], [5.231, 0.642, 11.738], [1.211, 10.022, 15.562], [1.202, 5.571, 16.405], [7.755, 9.486, 5.279], [6.931, 1.698, 5.055], [3.924, 3.459, 11.821], [3.237, 7.659, 11.584], [6.109, 5.636, 7.687], [7.339, 0.576, 7.415], [0.484, 0.579, 9.482], [2.779, 5.827, 8.292], [5.842, 5.8, 6.1], [6.678, 1.872, 8.182], [9.803, 2.257, 7.86], [6.895, 0.259, 5.856], [4.712, 9.213, 9.444], [9.102, 7.492, 13.661], [9.898, 3.668, 11.876], [10.271, 7.116, 8.072], [10.006, 3.238, 6.541], [4.576, 7.24, 12.426], [8.381, 2.942, 11.94], [5.298, 10.439, 5.859], [5.077, 5.849, 9.996], [7.771, 1.661, 11.117], [10.113, 4.796, 6.987], [2.876, 5.554, 6.693], [8.895, 7.682, 8.73], [7.108, 2.12, 9.715], [0.04, 3.131, 10.436], [5.442, 10.341, 10.324], [8.477, 6.095, 13.051], [3.832, 2.542, 16.308], [8.03, 8.326, 7.525], [3.321, 4.015, 10.397], [1.516, 6.285, 6.108], [4.551, 10.338, 12.913], [10.088, 10.104, 10.442], [4.183, 9.732, 8.024], [6.778, 0.96, 12.177], [0.881, 2.665, 5.892], [4.234, 6.1, 5.969], [9.382, 8.821, 9.746], [0.317, 6.571, 15.534], [3.503, 8.683, 10.363], [3.421, 5.496, 9.779], [3.01, 3.944, 6.499], [10.464, 6.344, 6.648], [6.355, 4.455, 5.284], [4.367, 0.51, 7.062], [10.488, 3.204, 13.311], [0.404, 9.664, 11.702], [6.242, 6.535, 9.029], [2.219, 2.569, 6.811], [7.271, 3.165, 5.699], [0.386, 2.154, 9.112], [5.754, 8.063, 9.015], [9.401, 7.14, 5.642], [5.075, 1.674, 7.965], [7.355, 9.904, 19.564], [9.143, 10.008, 23.517], [1.431, 6.38, 17.838], [0.071, 9.777, 19.613], [5.643, 8.545, 22.124], [9.072, 5.704, 19.847], [2.143, 0.768, 21.937], [2.144, 3.293, 22.126], [7.394, 0.802, 23.893], [6.959, 5.509, 16.002], [0.486, 7.191, 20.264], [7.321, 7.483, 16.163], [7.392, 7.426, 22.414], [3.892, 6.053, 23.885], [6.258, 2.832, 14.173], [5.721, 6.036, 19.766], [2.144, 10.01, 23.519], [3.894, 8.861, 23.945], [9.141, 0.762, 21.934], [5.778, 0.68, 19.787], [7.418, 1.982, 20.215], [0.522, 9.052, 14.361], [7.315, 3.559, 16.515], [7.426, 7.25, 20.237], [3.769, 2.77, 18.313], [3.894, 0.802, 23.889], [2.144, 8.543, 22.126], [6.999, 5.738, 18.024], [5.644, 6.019, 21.932], [2.02, 5.859, 19.834], [3.893, 2.178, 22.418], [9.143, 3.288, 22.129], [5.643, 4.762, 23.514], [7.39, 3.612, 23.944], [3.892, 7.429, 22.416], [0.454, 3.181, 18.64], [7.392, 8.86, 23.94], [4.003, 8.776, 17.421], [1.95, 1.748, 18.225], [0.395, 3.609, 23.944], [7.323, 4.702, 20.308], [5.644, 10.011, 23.517], [9.145, 8.54, 22.126], [0.391, 6.05, 23.894], [7.156, 3.529, 18.621], [3.837, 6.699, 20.276], [9.147, 6.012, 21.933], [0.444, 8.253, 18.348], [2.138, 6.017, 21.935], [3.894, 3.612, 23.943], [8.232, 5.138, 14.414], [9.106, 0.608, 19.808], [0.393, 7.423, 22.419], [4.121, 7.311, 15.995], [7.459, 8.132, 18.227], [2.419, 8.709, 18.62], [0.394, 8.859, 23.945], [7.393, 6.053, 23.885], [3.98, 1.835, 20.238], [2.143, 4.761, 23.517], [7.392, 2.175, 22.419], [5.456, 7.798, 18.459], [9.105, 4.112, 18.554], [0.394, 2.174, 22.418], [5.643, 3.295, 22.123], [9.238, 7.157, 18.34], [5.119, 4.27, 18.89], [0.243, 1.896, 20.277], [5.646, 0.769, 21.937], [9.143, 4.76, 23.517], [0.391, 0.8, 23.889], [8.252, 9.672, 17.174], [10.379, 7.593, 14.549], [5.888, 1.898, 18.129], [9.294, 1.544, 18.03], [1.042, 9.075, 12.86], [8.443, 2.887, 14.445], [1.04, 1.043, 15.154], [4.359, 10.384, 18.607], [0.605, 4.046, 16.621], [8.134, 0.981, 15.487], [2.587, 5.181, 15.622], [1.953, 2.966, 14.904], [5.581, 6.037, 12.132], [7.043, 6.372, 12.416], [2.788, 9.62, 15.796], [2.981, 3.266, 13.084], [0.358, 9.527, 16.833], [2.35, 8.276, 12.785], [5.467, 4.082, 13.869], [8.739, 0.632, 16.905], [4.549, 2.044, 11.372], [3.944, 5.869, 15.564], [2.168, 0.254, 19.72], [0.37, 4.649, 20.124], [4.13, 8.737, 14.216], [7.715, 9.268, 15.088], [5.74, 1.579, 15.859], [5.088, 4.521, 12.391]]}, "structure_after_r2SCAN": {"cell_angstrom": [10.5, 10.5, 29.0], "elements": "O Si O O O O O O O O O O O Si Si Si O O Si Si O O O O Si Si O Si Si O Si O Si O O O O Si O Si Si O O O Si O O O O O Si O O O O O O O Si O Si O Si O O Si Si Si Si O O O O Hf O O O Hf O O O Hf O O Hf O O Hf Hf O O Hf O O O O Hf O O O O Hf Hf O Hf O Hf Hf O Hf O O O Hf O O Hf O O Hf O O O Hf Hf O Hf O O O O Hf Hf O O Hf O O O O O Hf O O Be O O Be Ho O O O O O Ho Be O O O O O Be Be O Be Ho O Ho Ho Ho O", "tags": "100110001110111100110010000011100110110001111101011010011110000111001100121121222111221122211111122121222221211212221121221121112212211221112221111111111111111111111111111", "positions_angstrom": [[5.623, 9.302, 15.289], [8.002, 7.991, 5.941], [7.133, 3.147, 7.312], [7.848, 6.588, 9.4], [2.544, 6.052, 10.886], [8.863, 3.274, 5.404], [6.727, 7.056, 5.554], [1.797, 2.548, 8.391], [9.457, 5.062, 11.882], [5.033, 4.775, 14.782], [2.214, 3.621, 18.381], [3.029, 1.208, 6.477], [8.842, 0.592, 10.491], [5.172, 0.516, 11.814], [1.127, 9.664, 15.355], [0.977, 5.083, 16.021], [7.755, 9.486, 5.279], [6.931, 1.698, 5.055], [3.83, 3.239, 11.568], [3.138, 7.458, 11.412], [6.109, 5.636, 7.687], [7.339, 0.576, 7.415], [0.564, 0.493, 9.41], [2.779, 5.827, 8.292], [5.842, 5.8, 6.1], [6.678, 1.872, 8.182], [9.803, 2.257, 7.86], [6.895, 0.259, 5.856], [4.578, 9.042, 9.405], [8.926, 7.209, 13.453], [9.849, 3.472, 11.817], [10.271, 7.116, 8.072], [10.006, 3.238, 6.541], [4.517, 7.139, 12.235], [8.336, 2.736, 11.898], [5.298, 10.439, 5.859], [5.076, 5.783, 9.999], [7.701, 1.525, 11.023], [10.113, 4.796, 6.987], [2.876, 5.554, 6.693], [8.895, 7.682, 8.73], [6.979, 2.131, 9.722], [0.049, 2.99, 10.411], [5.128, 9.987, 10.562], [8.327, 5.798, 12.845], [3.642, 2.054, 15.856], [8.03, 8.326, 7.525], [3.4, 3.801, 10.089], [1.516, 6.285, 6.108], [4.53, 10.52, 13.184], [10.09, 10.096, 10.371], [4.183, 9.732, 8.024], [6.797, 0.65, 12.025], [0.881, 2.665, 5.892], [4.234, 6.1, 5.969], [9.429, 8.75, 9.777], [0.102, 6.124, 15.187], [3.3, 8.288, 10.03], [3.424, 5.35, 9.712], [3.01, 3.944, 6.499], [10.464, 6.344, 6.648], [6.355, 4.455, 5.284], [4.367, 0.51, 7.062], [10.4, 2.978, 13.244], [0.244, 9.791, 11.762], [6.254, 6.5, 9.039], [2.219, 2.569, 6.811], [7.271, 3.165, 5.699], [0.401, 2.076, 9.078], [5.739, 8.011, 8.979], [9.401, 7.14, 5.642], [5.075, 1.674, 7.965], [7.087, 9.355, 19.111], [8.894, 9.4, 23.095], [1.219, 5.878, 17.45], [-0.208, 9.195, 19.302], [5.393, 7.936, 21.702], [8.831, 5.139, 19.431], [1.893, 0.159, 21.515], [1.894, 2.685, 21.703], [7.144, 0.193, 23.471], [6.772, 5.058, 15.701], [0.199, 6.588, 19.856], [7.078, 7.022, 15.804], [7.142, 6.818, 21.991], [3.642, 5.444, 23.462], [6.155, 2.532, 13.826], [5.496, 5.441, 19.366], [1.894, 9.402, 23.096], [3.645, 8.252, 23.522], [8.892, 0.154, 21.512], [5.507, 0.13, 19.351], [7.162, 1.401, 19.799], [0.452, 8.644, 14.183], [7.175, 3.09, 16.156], [7.193, 6.678, 19.837], [3.558, 2.218, 17.856], [3.644, 0.194, 23.466], [1.894, 7.934, 21.704], [6.814, 5.248, 17.683], [5.394, 5.41, 21.51], [1.782, 5.297, 19.417], [3.643, 1.569, 21.996], [8.893, 2.68, 21.706], [5.394, 4.153, 23.092], [7.14, 3.004, 23.521], [3.642, 6.82, 21.993], [0.234, 2.638, 18.23], [7.142, 8.252, 23.518], [3.668, 8.158, 17.214], [1.736, 1.21, 17.794], [0.145, 3.001, 23.521], [7.09, 4.109, 19.902], [5.394, 9.403, 23.095], [8.895, 7.931, 21.703], [0.141, 5.442, 23.471], [6.948, 2.929, 18.221], [3.607, 6.094, 19.855], [8.897, 5.403, 21.51], [0.16, 7.722, 18.002], [1.888, 5.408, 21.512], [3.644, 3.003, 23.521], [8.076, 4.78, 14.138], [8.855, 0.041, 19.399], [0.143, 6.814, 21.996], [3.789, 6.925, 15.577], [7.225, 7.602, 17.845], [2.143, 8.085, 18.441], [0.144, 8.251, 23.523], [7.143, 5.445, 23.463], [3.739, 1.288, 19.812], [1.893, 4.152, 23.094], [7.142, 1.566, 21.997], [5.218, 7.233, 18.082], [8.882, 3.566, 18.151], [0.144, 1.566, 21.995], [5.393, 2.686, 21.701], [8.995, 6.607, 17.928], [4.934, 3.704, 18.418], [0.027, 1.303, 19.85], [5.396, 0.16, 21.514], [8.894, 4.151, 23.095], [0.141, 0.191, 23.467], [8.248, 9.107, 16.818], [10.254, 7.232, 14.274], [5.646, 1.303, 17.659], [9.06, 1.035, 17.655], [0.949, 8.964, 12.725], [8.332, 2.508, 14.307], [0.89, 0.637, 14.832], [4.049, 9.818, 18.245], [0.373, 3.562, 16.224], [7.951, 0.504, 15.142], [2.37, 4.72, 15.246], [1.801, 2.553, 14.528], [5.447, 5.834, 11.844], [6.924, 6.082, 12.157], [2.715, 9.311, 15.584], [2.732, 2.966, 12.667], [0.352, 9.165, 16.654], [2.289, 8.252, 12.511], [5.351, 3.782, 13.601], [8.552, 0.114, 16.535], [4.603, 1.876, 11.213], [3.698, 5.468, 15.181], [1.879, -0.264, 19.314], [0.153, 4.068, 19.709], [4.064, 8.503, 14.03], [7.643, 8.792, 14.758], [5.496, 1.054, 15.285], [4.897, 4.34, 12.205]]}, "notes_on_the_results": {"known_limit": "Where our DFT code holds a lanthanide's 4f shell in the core, it uses pslibrary's PAW files with an added f projector. That projector was set by agreement with VASP, so a repeat in VASP isn't wholly independent. "}, "run_times": ["melt and quench of 2 cells with the learned potential PET-MAD, 64 runs (171 atoms): 2,297 to 5,352 s each on 4 vCPUs (AMD EPYC, Intel Xeon).", "r²SCAN relaxation in our DFT code, 128 runs (171 atoms): 134 to 730 s each on 16 vCPUs (AMD EPYC, Intel Xeon).", "HSE06 single point in our DFT code, 4 runs (171 atoms): 404 to 484 s each on 16 vCPUs (AMD EPYC)."]}